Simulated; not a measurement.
{"series": "RhH(PF3)4* → RhH(PF3)3* + PF3* on Rh(111)", "what_changes": "the layer that covers the face", "about": "These values are gathered from the members' own records, and the series may have further members that aren't given here. A pair of members is compared in the methods that have both. The methods disagree on it if two put it in opposite orders, each by more than any stated margin, and it's otherwise too close to tell if one is within that margin. Signs are counted likewise. A percentage is null where the mean size is within the margin. Agreement between methods doesn't show that they're right.", "quantities": [{"quantity": "the top above the free molecule, in eV", "methods_and_checks": ["Plane-wave PAW DFT. rev-vdW-DF2 made the structures and vibrations, from starts that learned potentials proposed, and r²SCAN+rVV10, optB88-vdW and RPBE are single points on those structures. optB88-vdW is close kin to rev-vdW-DF2, so their agreement shows little. RPBE has no dispersion, so it binds large fragments too weakly, to the slab and to each other. A star marks what is adsorbed. Energies are electronic, with no zero-point energy unless they say so. PET-MAD ran with D3 dispersion. A covered cell keeps its whole layer, and no barrier to getting through that is counted. Against 15 barriers of small molecules on Ru, Rh, Ir and NiAl, derived from measurements (three are those of functionals that match molecular beams, one of them RPBE), the mean absolute error was 0.41 eV (46% of the mean size) in rev-vdW-DF2, 0.50 (55%) in r²SCAN+rVV10, 0.35 (39%) in optB88-vdW and 0.16 (18%) in RPBE. On average rev-vdW-DF2 put the 7 from the gas 0.56 eV (77%) too low, the 5 splittings on the surface 0.29 eV (31%) too low and the 3 recombinations 0.28 eV (22%) too high. In rev-vdW-DF2, 29 differences between them of over 0.2 eV (0.87 on average) were 58% off, and 86% had the right sign. So rev-vdW-DF2 missed our pass mark (0.2 eV and 25%, with differences under 50% off and 85% right in sign). RPBE met it. Trends between faces are barely tested. No measured case had a halogen, a precursor or a large ligand, or was on Mo or a silicide. That check is of clean faces. Among spectators only two values were checked, water's binding among O on Ru and CO's barrier to burning among O on Rh (with 0.44 of a layer, against the measured 0.5), and the mean absolute error was 0.18 eV (20% of the mean size) in rev-vdW-DF2, 0.33 (37%) in r²SCAN+rVV10, 0.18 (21%) in optB88-vdW and 0.27 (30%) in RPBE. These are too few for a pass."], "members": [{"member": "none", "note": "In DFT a rough band between a minimum of the reactants and one of the products showed no saddle above both, so the top is the highest minimum on it.", "rev-vdW-DF2": -1.23, "r²SCAN+rVV10": -2.22, "optB88-vdW": -1.31, "RPBE": 1.43}, {"member": "PF3*, 3 in the cell, or 1.9 a nm²", "rev-vdW-DF2": -1.86, "r²SCAN+rVV10": -2.97, "optB88-vdW": -2.01, "RPBE": 1.05}, {"member": "P*, 8 in the cell, or 5.1 a nm²", "note": "Its own record lists doubts.", "rev-vdW-DF2": 0.4, "r²SCAN+rVV10": 0.35, "optB88-vdW": 0.09, "RPBE": 1.5}, {"member": "CO*, 9 in the cell, or 5.7 a nm²", "note": "Its own record lists doubts.", "rev-vdW-DF2": -1.04, "r²SCAN+rVV10": -2.17, "optB88-vdW": -1.3, "RPBE": 2.28}, {"member": "NH*, 9 in the cell, or 5.7 a nm²", "note": "Its own record lists doubts.", "r²SCAN+rVV10": -1.88, "optB88-vdW": -1.0, "RPBE": 2.13}, {"member": "H*, 12 in the cell, or 7.6 a nm²", "rev-vdW-DF2": -1.49, "r²SCAN+rVV10": -2.5, "optB88-vdW": -1.55, "RPBE": 1.19}, {"member": "O*, 12 in the cell, or 7.6 a nm²", "note": "Its own record lists doubts. ", "rev-vdW-DF2": -0.76, "r²SCAN+rVV10": -1.68, "optB88-vdW": -0.94, "RPBE": 2.07}]}]}